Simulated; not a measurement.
{"formula": "Cs2B2S3O13", "space_group": "P2_1/c", "property": "relaxed structure and formation energy", "method": {"name": "r²SCAN", "program": "dft", "known_error": "On oxides and halides in our tests, it missed measured formation enthalpies by 0.07 eV per atom and volumes by 1% on average. Its competing phases and elements may have used any of our builds. Put on one zero, their energies agreed within 0.13 meV per atom in nine of ten, but about one magnetic run in fifty ended in another state."}, "notes": ["A learned potential took the relaxation's first steps, and DFT finished it. No distortion of lower symmetry was looked for, except any that an order of spins or orbitals brings, so the crystal may be unstable against one.", "The hull is built from a list of measured and predicted phases of these elements, in the same method. Most of those were relaxed by a learned potential and then loosely by DFT, which in a few left the potential's cell as it was.", "A label such as Cs1 counts that element's sites, in the structure's order.", "Our list of phases has no other structure of this formula, so none was compared.", "The gap in r²SCAN is typically 20 to 30% too narrow, by our tests."], "structure": {"cell": {"a": 14.856, "b": 6.732, "c": 12.498, "beta": 104.34}, "sites": [["Cs", "4e", 0.0082, 0.2263, 0.1377], ["Cs", "4e", 0.3823, 0.1711, 0.2359], ["B", "4e", 0.2518, 0.6368, 0.9806], ["B", "4e", 0.2577, 0.5474, 0.3761], ["S", "4e", 0.1786, 0.2416, 0.4537], ["S", "4e", 0.1927, 0.6842, 0.1664], ["S", "4e", 0.4142, 0.7453, 0.458], ["O", "4e", 0.0912, 0.1889, 0.8859], ["O", "4e", 0.1001, 0.6584, 0.0973], ["O", "4e", 0.1855, 0.0222, 0.4248], ["O", "4e", 0.1923, 0.2314, 0.0705], ["O", "4e", 0.206, 0.5236, 0.2567], ["O", "4e", 0.2171, 0.6792, 0.4365], ["O", "4e", 0.2155, 0.6241, 0.7154], ["O", "4e", 0.2605, 0.164, 0.917], ["O", "4e", 0.2654, 0.6229, 0.1036], ["O", "4e", 0.344, 0.5865, 0.9613], ["O", "4e", 0.3556, 0.5939, 0.3761], ["O", "4e", 0.4457, 0.6571, 0.5654], ["O", "4e", 0.4823, 0.6755, 0.9063]], "relaxed_in": "r²SCAN", "before_relaxation": {"source": "a calculated one from the Materials Project", "space_group": "P2_1/c", "cell": {"a": 15.429, "b": 6.843, "c": 12.717, "beta": 104.44}, "sites": [["Cs", "4e", 0.0119, 0.2249, 0.1335], ["Cs", "4e", 0.3816, 0.1723, 0.2343], ["B", "4e", 0.2509, 0.6369, 0.9791], ["B", "4e", 0.2559, 0.552, 0.374], ["S", "4e", 0.1793, 0.2418, 0.4509], ["S", "4e", 0.1931, 0.6886, 0.1644], ["S", "4e", 0.4097, 0.7435, 0.458], ["O", "4e", 0.0931, 0.1956, 0.8844], ["O", "4e", 0.1023, 0.6623, 0.0983], ["O", "4e", 0.1888, 0.0247, 0.423], ["O", "4e", 0.1934, 0.2305, 0.0666], ["O", "4e", 0.2078, 0.5303, 0.2546], ["O", "4e", 0.2163, 0.6836, 0.4327], ["O", "4e", 0.2166, 0.6209, 0.7109], ["O", "4e", 0.2566, 0.1592, 0.9127], ["O", "4e", 0.2619, 0.6248, 0.1003], ["O", "4e", 0.3419, 0.5897, 0.9633], ["O", "4e", 0.352, 0.5922, 0.3779], ["O", "4e", 0.4429, 0.657, 0.564], ["O", "4e", 0.4738, 0.6779, 0.9041]]}}, "values": {"formation_energy_eV_per_atom": -1.909, "energy_above_hull_meV_per_atom": 0, "cohesive_energy_eV_per_atom": 4.89, "band_gap_eV": 6.82, "gap_is_direct": false, "least_direct_gap_eV": 6.84, "density_g_per_cm3": 3.25, "volume_Å3_per_atom": 15.14, "magnetic_order": "none", "dimensions_of_bonding": 3, "is_polar": false, "nearest_neighbours_Å": {"B–O": 1.4, "S–O": 1.43, "Cs–O": 3.05}, "neighbours": {"Cs1": "10 O at 3.05 to 3.81 Å [2 more O at 3.98 to 4.05 Å]", "Cs2": "11 O at 3.08 to 3.68 Å [1 more O at 3.95 Å]", "B1 and B2": "4 O at 1.40 to 1.51 Å", "S1, S2 and S3": "4 O at 1.43 to 1.55 Å", "O1, O2, O4, O12 and O13": "1 S at 1.43 to 1.44 Å and 2 Cs at 3.05 to 3.36 Å", "O3, O8, O9, O10 and O11": "1 B at 1.49 to 1.51 Å, 1 S at 1.53 to 1.55 Å (B–O–S 119 to 131°) and 1 Cs at 3.41 to 3.68 Å", "O5": "1 B at 1.51 Å and 1 S at 1.54 Å (B–O–S 126°)", "O6": "2 B at 1.40 Å (127° apart) and 1 Cs at 3.26 Å", "O7": "1 S at 1.43 Å and 2 Cs at 3.14 and 3.81 Å"}, "shortest_distances_of_other_pairs_Å": {"Cs–B": 3.81, "Cs–S": 3.82}, "lowest_mixture_of_other_formulas": [{"formula": "CsBS2O8", "space_group": "P4/ncc", "share_of_atoms": 0.6, "formation_energy_eV_per_atom": -1.805, "structure_is_by_analogy": true}, {"formula": "Cs2S2O7", "space_group": "P-1", "share_of_atoms": 0.275, "formation_energy_eV_per_atom": -1.809, "structure_is_by_analogy": true}, {"formula": "B2O3", "space_group": "P3_121", "share_of_atoms": 0.125, "formation_energy_eV_per_atom": -2.544, "structure_is_from": "the Materials Project"}], "energy_above_that_mixture_meV_per_atom": -10}, "notes_on_the_results": {"notes": ["Through its 4 O, each B shares corners with 1 B (B–O–B 127°) and 3 S. Through its 4 O, each S shares corners with 2 B. That count leaves out Cs.", "The formation energy is relative to bcc Cs, α-rhombohedral B, orthorhombic S₈ and O₂ molecules.", "The relaxed crystal is itself among the listed phases, one from the Materials Project, and the Materials Project or the COD lists a sample in its space group.", "No moments survive from a start with parallel spins.", "The band gap is indirect, from a point near k = (0.5, 0.33, 0) to Γ. The least direct gap lies at Γ. Here k is in the reciprocal axes of the conventional cell."]}, "run_times": {"relaxation_and_ground_state": ["The learned potential PET-MAD, first guess at the structure, which DFT may not use (80 atoms): 34 s on 4 vCPUs (AMD EPYC).", "r²SCAN single point, 2 runs (80 atoms): 24 s (36 k-points) and 25 s (12 k-points, spin-polarised) on 16 vCPUs (AMD EPYC).", "r²SCAN relaxation (80 atoms, 12 k-points, 8 steps): 31 s on 16 vCPUs (AMD EPYC).", "r²SCAN single point with band energies, 2 runs (80 atoms, 12 k-points): 37 s (bands at 25 k-points) and 57 s (bands at 55 k-points) on 16 vCPUs.", "Together these used 49 vCPU-minutes."]}}